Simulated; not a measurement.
{"title": "Ligand exchange on a hydrogen-ended face, on Si(100)-(2×1), with one H on each dimer atom: SiCl₄ binds at Si–H and loses Cl as HCl", "sort": "ligand exchange on a hydrogen-ended face", "process": "Steps of this sort occur in a precursor's half-cycle of atomic layer deposition. These molecules and this surface are one of many combinations that were calculated for comparison, and need not be a working process.", "equation": "Si–H* + SiCl₄ → Si–SiCl₃* + HCl", "notation": "A star marks what is bound to the surface.", "surface": "Si(100)-(2×1), with one H on each dimer atom", "molecules": ["SiCl₄, silicon tetrachloride", "HCl, hydrogen chloride"], "series": [{"series": "on several surfaces: SiCl₄ binds at X–H and loses Cl as HCl", "what_changes": "the surface", "here": "Si(100)-(2×1), with one H on each dimer atom"}, {"series": "on Si(100)-(2×1), with one H on each dimer atom: MCl₄ binds at Si–H and loses Cl as HCl", "what_changes": "the central atom M", "here": "Si"}, {"series": "on Si(100)-(2×1), with one H on each dimer atom: SiL₄ binds at Si–H and loses L as HL", "what_changes": "the ligand L", "here": "Cl"}, {"series": "on Si(100)-(2×1), with one H on each dimer atom: a precursor of Si binds at Si–H and loses Cl as HCl", "what_changes": "the rest of the precursor", "here": "SiCl₄"}], "method": {"slab": "The slab was cut from the bulk crystal, with 7 atomic layers and an H-capped back. The lowest 2 layers and their H are held. The cell has r²SCAN+rVV10's own lattice constants. This is the flat monohydride, whereas a wafer that was last cleaned in HF is rougher and richer in H. For this record DFT relaxed all but the 32 held atoms of the slab's 80 (Si₅₆H₂₄), in a periodic cell of 10.87 by 10.87 Å at 90° (1.18 nm²) that is 27.5 Å high.", "dft": "Plane-wave PAW DFT in our DFT code, with a cutoff of 510 eV (around which the plane waves fade out), a 2×2 mesh of k-points shifted from Γ by 0.5 and 0.5 of a step, Gaussian smearing of 0.01 eV and a dipole correction. Each gas is one molecule in a box, at the same cutoff. Structures were converged on r²SCAN+rVV10's own forces, to 0.03 eV/Å unless a doubt says otherwise, by our optimiser, in which a learned potential only chooses the next point. Each energy is then a single point with a search for lower electronic states, magnetic ones included. The values in HSE06-D3(BJ), rev-vdW-DF2, RPBE and ωB97M-V are such single points on r²SCAN+rVV10's structures, and not those methods' own minima or saddles. RPBE has no dispersion term, so can put a state that dispersion binds, as it does a large adsorbed molecule, far too high.", "search": "Paths were searched with the potential PET-MAD (PET-MAD-S 1.6, learned from r²SCAN without spin), with D3(BJ) added. From 2 choices of reacting atoms it relaxed 224 poses with the bonds half made, tried to climb from 32 of them to saddles, and drove the bonds from 20 other starts, and found 11 paths, repeats included. A second learned potential made 120 further searches for saddles and relaxed 200 poses of the adsorbed gas. 2 of the lowest paths were then tried in DFT. The record gives one that runs downhill from the gas if there is one, and otherwise the lowest, preferring those without side reactions. Each saddle has a negative curvature in DFT, and was followed down on both sides. A lower path, or another reaction altogether, may exist. Any barrier between the gas and the path's start wasn't searched for in DFT.", "clusters": "A value “on a cluster” is the slab's in ωB97M-V, plus the named method's less ωB97M-V's on H10Cl4Si5, which is cut from each structure around the reacting atoms, with H on its 8 cut bonds. A gas is its own cluster. Those runs are our DFT code's, all-electron and scalar-relativistic, with the functionals in x2c-TZVPPall with added diffuse functions, and with no counterpoise correction. CCSD(T) is on restricted Hartree–Fock orbitals, with a frozen core and frozen natural orbitals, in x2c-TZVPPall, and MP2 adds the step to x2c-QZVPPall with diffuse functions, without extrapolating. Whatever the cluster leaves out, such as most of a molecule's binding by dispersion, stays the hybrid's. As a test of the cut, the change from r²SCAN+rVV10 to ωB97M-V in the barrier differs by 0.10 eV between cluster and slab, or 5% of that value.", "zero_point_terms": "They are harmonic, from the vibrations of 11 atoms at and around the reacting bonds, with all the others held. Each is for r²SCAN+rVV10's own states, and needn't suit a method whose value is between others.", "warnings": "The optimiser's points go through the program's interface for dynamics, which can warn of a trajectory's energy whenever the search jumps to an unrelated structure. A real change of electronic state at a given structure shows against its single point, and is then listed as a doubt."}, "known_errors": ["This sort of step hasn't been checked against measurements. Where 17 of our saddles' energies from the gas were set against experiments, mostly for small molecules on silicon and metals, r²SCAN+rVV10 was off by 0.38 eV on average (70% of their mean size), and too low in 16. On the same structures the error was 0.30 eV (55%) in rev-vdW-DF2, 0.28 eV (51%) in RPBE.", "In 97 random steps of this kind, searched with one potential, a second search with twice the tries found a path more than 0.1 eV lower, or one with no barrier, in 16, where barriers averaged 0.9 eV. Three slower ones hadn't ended, and neither search can find a mechanism that wasn't among its routes.", "On our structures, mostly of non-metals, VASP's single points repeated 133 of r²SCAN+rVV10's barriers to 0.008 eV on average (1% of their mean size), and 159 reaction energies to 0.012 eV (1%). A finer k-mesh moved such values by under 0.01 eV on average (under 1%), and by 0.17 eV at most.", "Energies are electronic ones, extrapolated to no smearing, with no zero-point, thermal or entropy terms and no spin–orbit coupling. They hold for this slab and coverage, and the slab's size wasn't varied for this case."], "reacting_bonds": {"site_and_mechanism": "at a SiH bonded to three Si, with that group's own hydrogen", "bonds_to_form": ["H79–Cl83", "Si81–Si55"], "bonds_to_break": ["Si55–H79", "Si81–Cl83"]}, "outcome": "One saddle was found on the path.", "values": [{"quantity": "barrier", "definition": "The energy of the saddle less that of the path's start.", "eV": {"r²SCAN+rVV10": 2.02, "CCSD(T) on a cluster": 2.24, "HSE06-D3(BJ)": 1.98, "rev-vdW-DF2": 1.84, "RPBE": 2.44, "ωB97M-V": 2.19}, "agreement": "The slab's 4 methods with dispersion span 0.35 eV, or 17% of r²SCAN+rVV10's value.", "zero_point_term_to_add_eV": {"r²SCAN+rVV10": -0.07}}, {"quantity": "saddle's energy from the gas", "definition": "The energy of the saddle less that of the reactants apart. It's negative where the saddle lies below the gas's level.", "eV": {"r²SCAN+rVV10": 1.72, "CCSD(T) on a cluster": 1.86, "HSE06-D3(BJ)": 1.53, "rev-vdW-DF2": 1.54, "RPBE": 2.71, "ωB97M-V": 1.8}, "agreement": "The slab's 4 methods with dispersion agree on the sign, and span 0.27 eV, or 16% of r²SCAN+rVV10's value. RPBE, without dispersion, has the same sign as r²SCAN+rVV10.", "zero_point_term_to_add_eV": {"r²SCAN+rVV10": -0.06}}, {"quantity": "reverse barrier", "definition": "The energy of the saddle less that of the path's end.", "eV": {"r²SCAN+rVV10": 1.43, "CCSD(T) on a cluster": 1.66, "HSE06-D3(BJ)": 1.56, "rev-vdW-DF2": 1.37, "RPBE": 1.84, "ωB97M-V": 1.57}, "agreement": "The slab's 4 methods with dispersion span 0.20 eV, or 14% of r²SCAN+rVV10's value.", "zero_point_term_to_add_eV": {"r²SCAN+rVV10": -0.04}}, {"quantity": "largest rise", "definition": "Each method's own largest rise from one state to a later one, between the reactants and the products, among the states that it calculated. In r²SCAN+rVV10 it's from the path's start to the saddle.", "eV": {"r²SCAN+rVV10": 2.02, "CCSD(T) on a cluster": 2.24, "HSE06-D3(BJ)": 1.98, "rev-vdW-DF2": 1.84, "RPBE": 2.71, "ωB97M-V": 2.19}, "agreement": "The slab's 4 methods with dispersion span 0.35 eV, or 17% of r²SCAN+rVV10's value.", "zero_point_term_to_add_eV": {"r²SCAN+rVV10": -0.07}}, {"quantity": "adsorption energy", "definition": "The energy of the path's start less that of the reactants apart. It's negative where the gas binds, before it reacts. Only places near the reacting sites were searched.", "eV": {"r²SCAN+rVV10": -0.29, "CCSD(T) on a cluster": -0.38, "HSE06-D3(BJ)": -0.45, "rev-vdW-DF2": -0.3, "RPBE": 0.28, "ωB97M-V": -0.39}, "agreement": "The slab's 4 methods with dispersion agree on the sign, and span 0.16 eV, or 55% of r²SCAN+rVV10's value. RPBE, without dispersion, has the opposite sign to r²SCAN+rVV10.", "zero_point_term_to_add_eV": {"r²SCAN+rVV10": 0.01}}, {"quantity": "reaction energy", "definition": "The energy of the products apart less that of the reactants apart. It's negative where the step releases energy. The surface after was relaxed from this path's end, and may not be in its lowest form.", "eV": {"r²SCAN+rVV10": 0.47, "CCSD(T) on a cluster": 0.37, "HSE06-D3(BJ)": 0.18, "rev-vdW-DF2": 0.35, "RPBE": 0.82, "ωB97M-V": 0.41}, "agreement": "The slab's 4 methods with dispersion agree on the sign, and span 0.29 eV, or 62% of r²SCAN+rVV10's value. RPBE, without dispersion, has the same sign as r²SCAN+rVV10.", "zero_point_term_to_add_eV": {"r²SCAN+rVV10": -0.05}}, {"quantity": "reaction energy before anything leaves", "definition": "The energy of the path's end less that of the reactants apart.", "eV": {"r²SCAN+rVV10": 0.3, "CCSD(T) on a cluster": 0.2, "HSE06-D3(BJ)": -0.04, "rev-vdW-DF2": 0.18, "RPBE": 0.87, "ωB97M-V": 0.23}, "agreement": "The slab's 4 methods with dispersion disagree on the sign, and span 0.34 eV, or 113% of r²SCAN+rVV10's value. RPBE, without dispersion, has the same sign as r²SCAN+rVV10.", "zero_point_term_to_add_eV": {"r²SCAN+rVV10": -0.02}}, {"quantity": "desorption energy of what leaves", "definition": "The energy of the products apart less that of the path's end. It includes the surface's relaxation afterwards, and no barrier to it was searched for.", "eV": {"r²SCAN+rVV10": 0.17, "CCSD(T) on a cluster": 0.17, "HSE06-D3(BJ)": 0.21, "rev-vdW-DF2": 0.18, "RPBE": -0.05, "ωB97M-V": 0.18}, "agreement": "The slab's 4 methods with dispersion agree on the sign, and span 0.04 eV, or 24% of r²SCAN+rVV10's value. RPBE, without dispersion, has the opposite sign to r²SCAN+rVV10.", "zero_point_term_to_add_eV": {"r²SCAN+rVV10": -0.03}}], "rate_constants": {"about": "log₁₀ of rates in s⁻¹ over one saddle at one site, by harmonic transition-state theory. Each takes its method's energies, and r²SCAN+rVV10's quantum vibrations of the atoms that the zero-point terms cover, with those under 50 cm⁻¹ raised to that. The spread is that of the methods with dispersion. It isn't the whole error, since tunnelling, other paths, anharmonic motion and the other atoms' entropy are left out. None is given where a barrier is too low for the theory, or from a molecule that the method binds by under 3kT. They haven't been checked against measurements, and aren't rates of growth or etching.", "tables": [{"of": "From the gas over the saddle. It's for a free site and an ideal gas at 1 Torr, and holds while adsorbed molecules mostly desorb again. None is given where they would mostly fill the site.", "rates": [{"celsius": 100, "log10_per_second": {"r²SCAN+rVV10": -21.4, "CCSD(T) on a cluster": -23.2, "HSE06-D3(BJ)": -18.7, "rev-vdW-DF2": -18.9, "RPBE": -34.7, "ωB97M-V": -22.4}, "spread_in_decades": 4.5}, {"celsius": 200, "log10_per_second": {"r²SCAN+rVV10": -16.4, "CCSD(T) on a cluster": -17.8, "HSE06-D3(BJ)": -14.3, "rev-vdW-DF2": -14.4, "RPBE": -26.9, "ωB97M-V": -17.2}, "spread_in_decades": 3.5}, {"celsius": 300, "log10_per_second": {"r²SCAN+rVV10": -13.1, "CCSD(T) on a cluster": -14.3, "HSE06-D3(BJ)": -11.4, "rev-vdW-DF2": -11.5, "RPBE": -21.8, "ωB97M-V": -13.8}, "spread_in_decades": 2.9}, {"celsius": 400, "log10_per_second": {"r²SCAN+rVV10": -10.7, "CCSD(T) on a cluster": -11.8, "HSE06-D3(BJ)": -9.3, "rev-vdW-DF2": -9.4, "RPBE": -18.2, "ωB97M-V": -11.3}, "spread_in_decades": 2.5}]}, {"of": "From the path's start over the saddle. The molecule can desorb instead, so this doesn't rank gases by how readily they react.", "rates": [{"celsius": 100, "log10_per_second": {"r²SCAN+rVV10": -13.7, "CCSD(T) on a cluster": -16.6, "HSE06-D3(BJ)": -13.1, "rev-vdW-DF2": -11.3, "RPBE": null, "ωB97M-V": -16.0}, "spread_in_decades": 5.3}, {"celsius": 200, "log10_per_second": {"r²SCAN+rVV10": -8.1, "CCSD(T) on a cluster": -10.4, "HSE06-D3(BJ)": -7.6, "rev-vdW-DF2": -6.2, "RPBE": null, "ωB97M-V": -9.9}, "spread_in_decades": 4.2}, {"celsius": 300, "log10_per_second": {"r²SCAN+rVV10": -4.4, "CCSD(T) on a cluster": -6.3, "HSE06-D3(BJ)": -4.0, "rev-vdW-DF2": -2.9, "RPBE": null, "ωB97M-V": -5.9}, "spread_in_decades": 3.4}, {"celsius": 400, "log10_per_second": {"r²SCAN+rVV10": -1.8, "CCSD(T) on a cluster": -3.4, "HSE06-D3(BJ)": -1.5, "rev-vdW-DF2": -0.5, "RPBE": null, "ωB97M-V": -3.1}, "spread_in_decades": 2.9}]}, {"of": "Backwards from the path's end over the saddle. The molecule can desorb instead, so this doesn't rank gases by how readily they react.", "rates": [{"celsius": 100, "log10_per_second": {"r²SCAN+rVV10": -7.0, "CCSD(T) on a cluster": -10.2, "HSE06-D3(BJ)": -8.9, "rev-vdW-DF2": -6.2, "RPBE": null, "ωB97M-V": -8.9}, "spread_in_decades": 4.0}, {"celsius": 200, "log10_per_second": {"r²SCAN+rVV10": -3.1, "CCSD(T) on a cluster": -5.6, "HSE06-D3(BJ)": -4.6, "rev-vdW-DF2": -2.5, "RPBE": null, "ωB97M-V": -4.6}, "spread_in_decades": 3.1}, {"celsius": 300, "log10_per_second": {"r²SCAN+rVV10": null, "CCSD(T) on a cluster": null, "HSE06-D3(BJ)": -1.8, "rev-vdW-DF2": null, "RPBE": null, "ωB97M-V": null}}, {"celsius": 400, "log10_per_second": {"r²SCAN+rVV10": null, "CCSD(T) on a cluster": null, "HSE06-D3(BJ)": 0.2, "rev-vdW-DF2": null, "RPBE": null, "ωB97M-V": null}}]}]}, "notes": ["A separate search over sites and conformers found no product of this equation alone that lies more than 0.05 eV below this path's."], "states": {"about": "All of these are r²SCAN+rVV10's, unless a key names another method. An atom's number is its place in the cell, and a bonded neighbour is any atom within about 1.3 times the sum of the covalent radii, which at a saddle can be a mere contact. Energies count from the surface before the step, with any arriving gas far away. An imaginary wavenumber is from DFT's curvature along a direction that the optimiser's model gave, so its size is a lower limit. Stiff vibrations are the harmonic ones above 1300 cm⁻¹, of the atoms around the reacting bonds alone. Bader's charges are left out where their basins were doubtful, and on a slab with covalent bonds between like atoms, where their signs can mislead. Löwdin's are on another scale, and are too positive by the electrons that their orbitals miss, as their mean shows. A slab's gap and edges are those of the whole thin slab at its k-points, surface states and underside included, so they aren't the material's own. Those points omit Γ, so they can overstate even the slab's gap, and serve only to compare states. Where a molecule has no bound empty level, its LUMO is a state of its box. The dipole is the whole cell's, and is positive where its positive end is on top.", "in_order": [{"state": "the surface before the step", "is": "a minimum", "lengths_Å": {"Si55–H79": 1.49}, "stiff_vibrations_per_cm": [2155, 2161], "bonded_neighbours_Å": {"Si55": "H79 1.49, Si42 2.36, Si47 2.36, Si54 2.41", "H79": "Si55 1.49"}, "loewdin_charges_e": {"Si55": 0.15, "H79": -0.04, "mean of all atoms": 0.04}, "gap_eV": {"r²SCAN+rVV10": 1.69, "HSE06-D3(BJ)": 2.12}, "band_edges_from_the_vacuum_eV": {"r²SCAN+rVV10": {"highest_filled": -5.24, "lowest_empty": -3.56}, "HSE06-D3(BJ)": {"highest_filled": -5.49, "lowest_empty": -3.37}}, "dipole_e_Å": 0.04}, {"state": "the arriving gas", "is": "a molecule of SiCl₄", "lengths_Å": {"Si81–Cl83": 2.02}, "bonded_neighbours_Å": {"Si81": "Cl85 2.02, Cl84 2.02, Cl83 2.02, Cl82 2.02", "Cl83": "Si81 2.02"}, "loewdin_charges_e": {"Si81": 1.19, "Cl83": -0.2, "mean of all atoms": 0.08}, "homo_lumo_gap_eV": {"r²SCAN+rVV10": 7.08, "HSE06-D3(BJ)": 7.89}}, {"state": "the path's start", "is": "a minimum", "energy_eV": -0.29, "lengths_Å": {"H79–Cl83": 3.03, "Si81–Si55": 4.48, "Si55–H79": 1.49, "Si81–Cl83": 2.03}, "stiff_vibrations_per_cm": [2155, 2205], "bonded_neighbours_Å": {"Si55": "H79 1.49, Si47 2.35, Si42 2.35, Si54 2.40", "H79": "Si55 1.49", "Si81": "Cl84 2.02, Cl82 2.02, Cl83 2.03, Cl85 2.03", "Cl83": "Si81 2.03"}, "loewdin_charges_e": {"Si55": 0.16, "H79": -0.07, "Si81": 1.17, "Cl83": -0.2, "mean of all atoms": 0.04}, "gap_eV": {"r²SCAN+rVV10": 1.68, "HSE06-D3(BJ)": 2.12}, "dipole_e_Å": 0.05}, {"state": "the saddle", "is": "a saddle", "energy_eV": 1.72, "lengths_Å": {"H79–Cl83": 1.97, "Si81–Si55": 2.77, "Si55–H79": 1.76, "Si81–Cl83": 3.04}, "angles_deg": {"Si55–H79–Cl83": 134, "Si81–Cl83–H79": 29, "H79–Si55–Si81": 34, "Cl83–Si81–Si55": 72}, "imaginary_wavenumber_per_cm": 458, "stiff_vibrations_per_cm": [1534, 2185], "bonded_neighbours_Å": {"Si55": "H79 1.76, Si42 2.34, Si47 2.35, Si54 2.40, Si81 2.77", "H79": "Si81 1.63, Si55 1.76", "Si81": "H79 1.63, Cl84 2.02, Cl85 2.02, Cl82 2.05, Si55 2.77", "Cl83": "none"}, "loewdin_charges_e": {"Si55": 0.19, "H79": 0.03, "Si81": 1.06, "Cl83": -0.52, "mean of all atoms": 0.04}, "gap_eV": {"r²SCAN+rVV10": 1.52, "HSE06-D3(BJ)": 1.96}, "dipole_e_Å": -0.08}, {"state": "the path's end", "is": "a minimum", "energy_eV": 0.3, "lengths_Å": {"H79–Cl83": 1.29, "Si81–Si55": 2.32, "Si55–H79": 4.84, "Si81–Cl83": 4.5}, "stiff_vibrations_per_cm": [2168, 2846], "bonded_neighbours_Å": {"Si55": "Si81 2.32, Si47 2.36, Si42 2.36, Si54 2.41", "H79": "Cl83 1.29", "Si81": "Cl85 2.04, Cl82 2.05, Cl84 2.07, Si55 2.32", "Cl83": "H79 1.29"}, "loewdin_charges_e": {"Si55": -0.02, "H79": 0.25, "Si81": 0.92, "Cl83": -0.2, "mean of all atoms": 0.04}, "gap_eV": {"r²SCAN+rVV10": 1.69, "HSE06-D3(BJ)": 2.12}, "dipole_e_Å": -0.24}, {"state": "the surface after the step", "is": "a minimum", "lengths_Å": {"Si81–Si55": 2.32}, "stiff_vibrations_per_cm": [2168], "bonded_neighbours_Å": {"Si55": "Si81 2.32, Si47 2.36, Si42 2.36, Si54 2.41", "Si81": "Cl85 2.05, Cl84 2.05, Cl82 2.05, Si55 2.32"}, "loewdin_charges_e": {"Si55": -0.02, "Si81": 0.93, "mean of all atoms": 0.04}, "gap_eV": {"r²SCAN+rVV10": 1.69, "HSE06-D3(BJ)": 2.12}, "band_edges_from_the_vacuum_eV": {"r²SCAN+rVV10": {"highest_filled": -5.6, "lowest_empty": -3.9}, "HSE06-D3(BJ)": {"highest_filled": -5.86, "lowest_empty": -3.74}}, "dipole_e_Å": -0.19}, {"state": "the leaving gas", "is": "a molecule of HCl", "lengths_Å": {"H79–Cl83": 1.28}, "stiff_vibrations_per_cm": [2972], "bonded_neighbours_Å": {"H79": "Cl83 1.28", "Cl83": "H79 1.28"}, "loewdin_charges_e": {"H79": 0.28, "Cl83": -0.19, "mean of all atoms": 0.05}, "homo_lumo_gap_eV": {"r²SCAN+rVV10": 7.77, "HSE06-D3(BJ)": 8.29}}]}, "structures": {"about": "Positions in Å of the reacting groups and the atoms that hold them, with the vacuum along +z. The slab is periodic in its plane, so two bonded atoms may be printed a cell apart. The minima and saddles are r²SCAN+rVV10's.", "the path's start": "Si42 6.87 9.43 13.73; Si47 9.59 12.15 13.73; Si54 10.38 8.65 14.93; Si55 8.68 10.34 14.93; H79 8.34 10.68 16.34; Si81 7.02 12.09 18.71; Cl82 8.37 10.77 19.45; Cl83 5.63 11.08 17.64; Cl84 6.11 13.05 20.23; Cl85 7.98 13.44 17.55", "the saddle": "Si42 6.82 9.42 13.74; Si47 9.61 12.20 13.73; Si54 10.42 8.58 14.92; Si55 8.73 10.29 14.77; H79 7.63 10.68 16.08; Si81 8.47 11.05 17.42; Cl82 10.50 10.90 17.67; Cl83 5.69 10.98 16.19; Cl84 7.65 9.77 18.74; Cl85 8.02 13.00 17.69", "the path's end": "Si42 6.86 9.43 13.75; Si47 9.60 12.17 13.73; Si54 10.40 8.62 14.91; Si55 8.71 10.33 14.91; H79 5.52 9.75 18.50; Si81 8.54 10.71 17.19; Cl82 10.40 11.04 17.98; Cl83 4.27 10.06 18.48; Cl84 7.80 9.03 18.14; Cl85 7.35 12.30 17.72"}, "run_times": ["search for the step's paths with the learned potential PET-MAD and D3(BJ) (85 atoms): 4,814 s on 16 vCPUs (AMD EPYC).", "first guesses at the step's saddles with the learned potential PET-MAD and D3(BJ) (85 atoms): 393 s on 16 vCPUs (AMD EPYC).", "searches for saddles and their ends with a learned potential, and not DFT, 2 runs (85 atoms): 36 to 263 s each on one shared H100.", "relaxations with a learned potential, and not DFT, 2 runs (83 to 85 atoms): 13 to 16 s each on one shared H100.", "checks of the proposed structures with the learned potential PET-MAD and D3(BJ), 2 runs (85 atoms): 15 to 27 s each on 8 vCPUs (AMD EPYC).", "r²SCAN+rVV10 relaxation in our DFT code, with the learned potential PET-MAD choosing the steps, 8 runs (80 to 85 atoms): 26 to 65 s each on 16 vCPUs (AMD EPYC, Intel Xeon).", "r²SCAN+rVV10 single point in our DFT code, with a search for lower electronic states, 11 runs (80 to 85 atoms): 42 to 76 s each on 16 vCPUs (AMD EPYC, Intel Xeon).", "r²SCAN+rVV10 relaxation of a molecule in our DFT code, with the learned potential PET-MAD choosing the steps, 2 runs (2 to 5 atoms): 11 to 17 s each on 8 vCPUs (AMD EPYC).", "r²SCAN+rVV10 single point of a molecule in our DFT code, with a search for lower electronic states, 2 runs (2 to 5 atoms): 13 to 17 s each on 8 vCPUs (AMD EPYC).", "r²SCAN+rVV10 search for saddles and their ends in our DFT code, with the learned potential PET-MAD choosing the steps (85 atoms): 771 s on 16 vCPUs (AMD EPYC).", "search for the lowest product with the learned potential PET-MAD and D3(BJ) (85 atoms): 138 s on 16 vCPUs (AMD EPYC).", "rev-vdW-DF2 single point of a molecule in our DFT code, with a search for lower electronic states, 2 runs (2 to 5 atoms): 12 to 14 s each on 8 vCPUs (AMD EPYC).", "RPBE single point of a molecule in our DFT code, with a search for lower electronic states, 2 runs (2 to 5 atoms): 6 to 7 s each on 8 vCPUs (AMD EPYC).", "HSE06-D3(BJ) single point of a molecule in our DFT code, with a search for lower electronic states, 2 runs (2 to 5 atoms): 13 to 18 s each on 8 vCPUs (AMD EPYC).", "ωB97M-V single point of a molecule in our DFT code, with a search for lower electronic states, 2 runs (2 to 5 atoms): 38 to 68 s each on 8 vCPUs (AMD EPYC).", "rev-vdW-DF2 single point in our DFT code, with a search for lower electronic states (80 atoms): 31 s on 16 vCPUs (AMD EPYC).", "RPBE single point in our DFT code, with a search for lower electronic states (80 atoms): 25 s on 16 vCPUs (AMD EPYC).", "HSE06-D3(BJ) single point in our DFT code, with a search for lower electronic states (80 atoms): 15 s on one H200.", "ωB97M-V single point in our DFT code, with a search for lower electronic states (80 atoms): 31 s on one H200.", "rev-vdW-DF2 single points on 4 structures in our DFT code, with a search for lower electronic states (85 atoms): 144 s on 16 vCPUs (AMD EPYC).", "RPBE single points on 4 structures in our DFT code, with a search for lower electronic states (85 atoms): 117 s on 16 vCPUs (AMD EPYC).", "HSE06-D3(BJ) single points on 4 structures in our DFT code, with a search for lower electronic states (85 atoms): 64 s on one H200.", "ωB97M-V single points on 4 structures in our DFT code, with a search for lower electronic states (85 atoms): 125 s on one H200.", "r²SCAN+rVV10 force constants by finite differences in our DFT code, 5 runs (80 to 85 atoms): 186 to 826 s each on 16 vCPUs (AMD EPYC, Intel Xeon).", "r²SCAN+rVV10 force constants by finite differences in our DFT code, 2 runs (2 to 5 atoms): 18 to 68 s each on 8 vCPUs (AMD EPYC).", "single points of a molecule or a capped cluster in HSE06-D3(BJ), ωB97M-V, r²SCAN+rVV10, in a triple-zeta basis, in our DFT code, 7 runs (2 to 19 atoms): 3 to 21 s each on 8 vCPUs (AMD EPYC).", "CCSD(T) of a molecule or a capped cluster in a triple-zeta basis, with MP2 in a quadruple-zeta one, in our DFT code, 3 runs (2 to 14 atoms): 4 to 36 s each on 8 vCPUs (AMD EPYC).", "CCSD(T) of a molecule or a capped cluster in a triple-zeta basis, with MP2 in a quadruple-zeta one, in our DFT code, 3 runs (19 atoms): 51 to 68 s each on 32 vCPUs (AMD EPYC, Intel Xeon).", "CCSD(T) of a molecule or a capped cluster in a triple-zeta basis, with MP2 in a quadruple-zeta one, in our DFT code (17 atoms): 75 s on 16 vCPUs (AMD EPYC)."]}